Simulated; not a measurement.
{"formula": "Ti3WN4", "space_group": "Pm-3m", "property": "dilute substitutional solute", "of": {"solute": "Te"}, "method": {"name": "r²SCAN supercell, relaxed in a fixed cell and corrected for its strain", "program": "dft", "known_error": "In pure non-magnetic metals, plain r²SCAN missed 22 measured heats of solution by 0.13 eV on average and up to 0.5, 32 changes of volume by 0.6 Å³ and up to 3.8, with transition metals' the worst, and 18 bindings with a vacancy by 0.07 eV and up to 0.2, and all three heats at saturation were 0.3 to 0.7 eV too high; no compound was checked."}, "notes": ["One atom of Te took the place of one of W or Ti or N in a supercell of 72 atoms that repeats every 9.5 Å, and the atoms were relaxed in the fixed cell. Each of four unlike sites was calculated.", "No site between the atoms was calculated. Each relaxation kept its starting symmetry, so a lower form with less would have been missed. Zero-point motion and the entropy of vibrations are left out.", "An element's sites are numbered in the order in which the structure lists them.", "The values leave out spin–orbit coupling."], "caution": "Some of these results are doubtful; see the notes after them.", "structure": {"cell": {"a": 4.253}, "sites": [["Ti", "3c", 0, 0.5, 0.5], ["W", "1a", 0, 0, 0], ["N", "1b", 0.5, 0.5, 0.5], ["N", "3d", 0.5, 0, 0]], "relaxed_in": "r²SCAN", "starting_structure": "an ordered model of a disordered alloy, made by putting other elements into a structure from the Materials Project or the Crystallography Open Database and relaxing it with the learned potential PET-OMat"}, "values": {"heat_of_solution_from_its_element_eV": null, "heat_of_solution_at_saturation_eV": null, "change_of_volume_Å3_per_solute_atom": null}, "ground_state": {"method": "r²SCAN", "program": "dft", "energy_above_hull_meV_per_atom": 138, "magnetic_order": "none"}, "notes_on_the_results": {"notes": ["With the Te on W, a check fails. The crystal itself has a lower form, into which the defect lets it relax. With the atom put back, the supercell of 72 atoms relaxes to 6 meV per atom under the crystal, or 0.42 eV in all. There W has moved furthest, by 0.24 Å, and to within 0.1 Å the space group is R-3. In a metal, so small a gain may come from the sampling of k-points. So the numbers below are only as calculated, and none counts as a value.", "Its heat of solution on W is 5.96 eV, counted from trigonal Te (space group P3_121). By these energies the host can't form from its gas at 1000 K and 1 bar, so that is in the growth that needs the least of it, with a chemical potential, counted from the element at 0 K, of 0.00 eV for W, in equilibrium with elemental W and solid TiN from the Materials Project. It would be 6.96 eV on Ti, 7.83 eV on N2 and 8.49 eV on N1. At saturation the heat on W is 6.14 eV, with chemical potentials, counted from the elements at 0 K, of −0.18 eV for Te and 0.00 eV for W, in equilibrium with elemental W, solid TiN from the Materials Project and solid WTe₂ from the Materials Project. The higher that is, the less dissolves. The host lies 138 meV per atom above its competing phases, which set the chemical potentials. Its own atoms' are on average that much higher, and one element's may be several times that, which would shift the heats.", "Relaxing moves the nearest atoms: 6 N by 0.02 Å outwards on average. By the cell's stress and the host's bulk modulus, each atom of Te would swell the crystal by 8.1 Å³, or 84% of a mean atom's volume. For the fixed cell's strain, 0.06 eV has been taken off its energy there. For so large a misfit, larger cells changed the heats by up to 0.2 eV in our tests. No moment was put on the solute.", "With the Te on Ti, a check fails. The crystal itself has a lower form, into which the defect lets it relax. With the atom put back, the supercell of 72 atoms relaxes to 3 meV per atom under the crystal, or 0.23 eV in all. There W has moved furthest, by 0.18 Å, and to within 0.1 Å the space group is P-1. In a metal, so small a gain may come from the sampling of k-points. With the Te on N2, a check fails. The crystal itself has a lower form, into which the defect lets it relax. With the atom put back, the supercell of 72 atoms relaxes to 4 meV per atom under the crystal, or 0.27 eV in all. There W has moved furthest, by 0.18 Å, and to within 0.1 Å the space group is P-1. In a metal, so small a gain may come from the sampling of k-points. That bears on no value, but does on any figure above for that site or pair."]}, "run_times": {"this_property": ["Choice of a supercell: 2 s on 16 vCPUs (AMD EPYC).", "r²SCAN single point, 15 runs: from 19 s (8 atoms, 1,944 k-points) to 3.6 min (72 atoms, 6×6×6 k-mesh) on 16 vCPUs, summing to 21 min.", "r²SCAN relaxation in a fixed cell, 8 runs (72 atoms, 3×3×3 k-mesh): from 31 s (7 steps) to 2.0 min (10 steps) on 16 vCPUs (AMD EPYC), summing to 9.5 min.", "Together these used 8.2 vCPU-hours.", "Its runs, timed or not, include those on the perfect crystal, but not any shared ones behind its elements' energies and its competing phases."]}}